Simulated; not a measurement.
{"formula": "LiI", "space_group": "Fm-3m", "property": "the electronic and static permittivities, Born charges and optical vibrations at Γ", "method": {"name": "the dielectric response, starting from the crystal as relaxed in r²SCAN0", "program": "our DFT code", "run_in": "r²SCAN0", "as_run": ["Our DFT code calculated the response to a field and the vibrations at Γ by perturbation theory in r²SCAN0, for the relaxed crystal."], "by_quantity": ["birefringence: r²SCAN0, of the electrons alone, at long wavelengths; in size", "refractive index: r²SCAN0, of the electrons alone, at long wavelengths"], "in_general": "Perturbation theory gives the electronic permittivity and, except in most magnets, the Born charges. Where it can't take the ground state's functional, another stands in. Harmonic vibrations give the ions' part. Against measurements, r²SCAN's electronic permittivity was typically 5% off (HSE06's 2%), at worst 31% high or 66% low, and the top frequency 3%. Across 120 crystals, r²SCAN's static permittivity was typically 4% off below 20, and 21% above. Our DFT code gives the electrons' response and force constants. A repeat uses VASP. Our own scripts take slopes where runs give only forces or Berry phases, impose symmetry and sum rules, find the modes, and apply Gonze and Lee's formulas."}, "notes": ["Our DFT code calculated the response to a field and the vibrations at Γ by perturbation theory in r²SCAN0, for the relaxed crystal."], "structure": {"cell": {"a": 6.006}, "sites": [["Li", "4a", 0, 0, 0], ["I", "4b", 0.5, 0.5, 0.5]], "relaxed_in": "r²SCAN0", "starting_structure": "a measured one from the Crystallography Open Database"}, "values": {"electronic_permittivity": 3.67, "static_permittivity": 19.1, "refractive_index": 1.917, "birefringence": 0, "lowest_optical_vibration_at_Γ_in_cm⁻¹": 123, "highest_vibration_at_Γ_without_the_longitudinal_shift_in_cm⁻¹": 123, "highest_vibration_at_Γ_with_the_longitudinal_shift_in_cm⁻¹": 281}, "notes_on_the_results": {"notes": ["Electronic permittivity ε∞, with the ions held: 3.67. Well below the gap and above the vibrations, the mean gives a refractive index of 1.917.", "Born charges in e, as means over directions: Li +1.30, I −1.30.", "Static permittivity, with the ions free and the cell held: 19.1. The ions' part comes from the vibration at 123 cm⁻¹, whose kinetic energy is 95% Li.", "Optical vibrations at Γ, without the longitudinal shift, in cm⁻¹: 123* (×3). Those marked * are infrared-active. With the field that a long polar wave brings, the highest frequency in any direction is 281 cm⁻¹."]}, "run_times": {"this_calculation": ["Our DFT code, r²SCAN0 DFPT Γ-point phonons with their ground state (2 atoms, 6×6×6 k-mesh): 18 s on 16 vCPUs (Intel Xeon).", "Our DFT code, r²SCAN0 single point (2 atoms, 4×4×4 k-mesh): 4 s on 16 vCPUs (Intel Xeon).", "Our DFT code, r²SCAN0 DFPT permittivity and Born charges with their ground state, 2 runs (2 atoms): 7 s (4×4×4 k-mesh) and 10 s (6×6×6 k-mesh) on 16 vCPUs.", "Together these used 10 vCPU-minutes."]}}